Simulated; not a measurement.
{"formula": "Pt2ZrGe", "space_group": "Cmcm", "property": "optical response and colour of a metal", "method": {"name": "r²SCAN", "program": "dft", "known_error": "In our tests on 21 metals, its reflectance near 633 nm missed the measured one by 4 percentage points in the median, but by 19 to 28 in copper, TiN and AuAl₂, and in an earlier test by 38 in VN."}, "notes": ["The spectrum is that of independent particles, without local fields or spin–orbit coupling. The free electrons' damping isn't calculated, but taken as 0.1 eV. The transitions between bands are smeared by 0.1 eV, and their lifetimes, which would smooth peaks and dips, are left out.", "A reflectance is a flat surface's at normal incidence, and the colour is that of its mirror reflection in daylight. They and ε are means over polarisations. The film is free-standing and has that mean ε, and the sunlight is AM1.5G. The sphere is far smaller than the wavelength, and a value for a range is a mean over photon energy.", "The lowest plasmon is taken as the first energy at which ε₁ rises through zero with an ε₂ under 2, or under 5 if that zero is sharp. The strongest peak of energy loss can lie far higher. Over 8 eV ε₁ often grazes zero, so the plasmon can be many eV wide, and another zero could have counted. Its energy hasn't been tested against measurement."], "values": {"unscreened_plasma_energy_of_free_electrons_eV": 3.9, "least_unscreened_plasma_energy_over_polarisations_eV": 2.66, "polarisation_of_plasmon_and_onset": "along c", "lowest_plasmon_eV": 16.29, "interband_onset_eV": null, "reflectance_percent": {"450 nm": 50, "550 nm": 54, "633 nm": 52, "650 nm": 52}, "permittivity_at_633_nm": {"ε1": 12, "ε2": 25}, "interband_ε2": {"0.5 eV": 17, "0.75 eV": 17, "1 eV": 15, "1.25 eV": 16, "1.5 eV": 20, "2 eV": 25, "3 eV": 17, "5 eV": 9.8}, "colour_CIELAB": {"L*": 78, "a*": -2, "b*": 2, "C*": 3}, "sunlight_absorbed_by_an_opaque_piece_percent": 48, "daylight_through_a_10_nm_film_percent": 18, "width_of_hyperbolic_range_eV": 0.0, "absorption_of_a_small_sphere_in_water_um2_per_um3": {"400 to 700 nm": 10, "700 to 1350 nm": 4.4}, "mean_interband_ε2_from_800_to_2500_nm": 17}, "structure": {"cell": {"a": 3.872, "b": 9.944, "c": 6.99}, "sites": [["Pt", "8f", 0, 0.1322, 0.0498], ["Zr", "4c", 0, 0.4465, 0.25], ["Ge", "4c", 0, 0.7301, 0.25]], "relaxed_in": "r²SCAN", "starting_structure": "a guess, made by putting other elements into a known structure and scaling its cell"}, "ground_state": {"method": "r²SCAN", "program": "dft", "energy_above_hull_meV_per_atom": 63, "magnetic_order": "none"}, "notes_on_the_results": {"notes": ["The free electrons' plasma energy is 3.90 eV (4.3 along a, 2.7 along b and 4.4 along c). The plasmon is given for light polarised along c, where the crystal conducts best. That polarisation's ε₁ first rises through zero at 0.96 eV, but with an ε₂ of 10 that is too damped to count as a plasmon. The lowest zero that is sharp, or has little loss, is the plasmon at 16.29 eV.", "Up to 8 eV, the mean ε₂ of the transitions between bands has a local peak of 25 at 2.1 eV. For light polarised along c, the ε₂ of the transitions between bands is already over 1 at 0.3 eV, the lowest energy that is looked at, so no onset is given. A clear window, in which it stays under 1 just above the plasmon, is looked for only where the plasmon lies under 5 eV.", "At 633 nm, by axis, ε is 12 + 19i along a, 11 + 35i along b and 14 + 20i along c. Depending on the polarisation, it reflects 48% along a, 59% along b and 49% along c, a contrast of 11 points.", "Between 0.5 and 5 eV, a small sphere of it in water absorbs with its most prominent peak at 0.94 eV, where its cross-section for each volume is 5.8 μm² per μm³ and ε is −1.1 + 11i for the polarisation that absorbs most. By 5 eV that cross-section has risen further, to 49. The sphere's plasmon needs ε₁ near −3.5 and a small ε₂.", "From 2.23 eV to 5.33 eV, ε₁ is negative for one polarisation and positive for another, and that is the widest of several such stretches. But to count as hyperbolic it has to be larger in size than ε₂ in both, and no such range is 0.05 eV wide. Within that stretch it comes nearest at 2.96 eV, where ε is 9.7 + 19i along a, −5.1 + 16i along b and 5.3 + 17i along c."]}, "run_times": {"this_property": ["r²SCAN single point with independent-particle optics (8 atoms, 540 k-points, 270-point k-mesh for the optics, 135 bands, k·p interpolation between the k-points): 79 s on 4 vCPUs (AMD EPYC)."]}}